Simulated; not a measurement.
{"formula": "Ta2NbAlB8", "space_group": "P6/mmm", "property": "electric field gradients and quadrupole couplings", "method": {"name": "r²SCAN", "program": "dft", "known_error": "In our tests on 74 crystals, 83 quadrupole couplings of various elements lay typically 10% from the measured ones, and within 25% four times in five, though small ones can be far off."}, "notes": ["The gradients are for atoms at rest. Vzz is the tensor's principal value of largest size. A coupling is the size of eQVzz/h, for the isotope's tabulated quadrupole moment Q (Stone, IAEA, INDC(NDS)-0833, 2021). A site's number counts its element's sites in the structure's order.", "Spin–orbit coupling is left out, which can move the gradients at and beside Ta. In our tests it moved some heavy elements' by next to nothing, and Bi's in Bi₂Se₃ by over half."], "caution": "Some of these results are doubtful; see the notes after them.", "structure": {"cell": {"a": 3.043, "c": 13.512}, "sites": [["Ta", "2e", 0, 0, 0.2468], ["Nb", "1a", 0, 0, 0], ["Al", "1b", 0, 0, 0.5], ["B", "4h", "1/3", "2/3", 0.1256], ["B", "4h", "1/3", "2/3", 0.3797]], "relaxed_in": "r²SCAN", "starting_structure": "a calculated one, made by putting other elements into a structure from the Materials Project or the Crystallography Open Database and relaxing it with the learned potential PET-OMat"}, "values": {"sites": {"Ta": {"Vzz_1e21_V_per_m2": 9.88, "asymmetry": 0.0, "isotope": "181Ta", "quadrupole_coupling_size_MHz": 757, "highest_NQR_line_MHz": 162}, "Nb": {"Vzz_1e21_V_per_m2": 5.75, "asymmetry": 0.0, "isotope": "93Nb", "quadrupole_coupling_size_MHz": 44.5, "highest_NQR_line_MHz": 7.41}, "Al": {"Vzz_1e21_V_per_m2": 0.89, "asymmetry": 0.0, "Vzz_axis": "along c", "isotope": "27Al", "quadrupole_coupling_size_MHz": 3.15, "highest_NQR_line_MHz": 0.944}, "B1": {"Vzz_1e21_V_per_m2": 0.12, "asymmetry": 0.0, "isotope": "11B", "quadrupole_coupling_size_MHz": 0.12, "highest_NQR_line_MHz": 0.06}, "B2": {"Vzz_1e21_V_per_m2": 0.61, "asymmetry": 0.0, "isotope": "11B", "quadrupole_coupling_size_MHz": 0.595, "highest_NQR_line_MHz": 0.297}}}, "ground_state": {"method": "r²SCAN", "program": "dft", "energy_above_hull_meV_per_atom": 72, "magnetic_order": "none"}, "notes_on_the_results": {"notes": ["By Löwdin's projections, Al's p orbital along the axis of Vzz holds 0.41 electrons, and the two across it 0.49 each on average. These counts move charge from anions to cations, so they compare only between sites with like neighbours, and to about 0.03 electron. In our tests an imbalance of under 0.2 electron followed the gradient poorly.", "At Ta, Nb, B1 and B2, a coarser mesh of k-points may change the gradient by up to a quarter, or by 0.04 × 10²¹ V/m² where it is small."]}, "run_times": {"this_property": ["r²SCAN single point with electric field gradients (12 atoms, 2,205 k-points): 5 s on 16 vCPUs (AMD EPYC).", "r²SCAN single point with electric field gradients (12 atoms, 1,024 k-points): 10 s on 4 vCPUs (AMD EPYC).", "r²SCAN single point (12 atoms, 1,024 k-points): 10 s on 4 vCPUs (AMD EPYC).", "Together these used 2.7 vCPU-minutes."]}}